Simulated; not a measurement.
{"material": "amorphous SiO₂/largely crystalline HfO₂ with an oxide layer of 75% Dy and 25% Lu", "family": "dipole layers between amorphous silica and largely crystalline hafnia", "design": {"dopant": "Dy", "codopant": "Lu", "share": 25}, "added_cations_1e14_per_cm2": {"Dy": 5.44, "Lu": 1.81}, "method": "Learned potentials made this structure. NEP89 quenched the two films, and PET-MAD relaxed them, and then, with every mass set to 25 u, melted the middle of the stack at 5000 K, held it at 3200 K for 4.5 ps, cooled it to 1400 K in 9 ps and then to 100 K, and relaxed it. r²SCAN in our DFT code at 500 eV (PAW, Γ point, dipole correction) then relaxed it for up to 12 steps, towards 0.12 eV/Å. Atoms tagged 0 stayed where the potentials put them, and those tagged 2 moved as one body. The undoped stacks' and crystalline oxides' values were calculated beforehand in our DFT code, with the same PAW files. A threshold shift is the vacuum step of a blank, which is the same stack with a layer of HfO₂, less this stack's. The learned potential is poor for open 4f shells, so it melted Y in place of Dy, and only the DFT relaxation tells the two apart. There Dy is trivalent, with its 4f electrons held in the core, so their levels are left out of the gap.", "check_against_measurements": "This method missed its check: for six elements, differences between mean shifts were 0.32 V off, where 0.25 was allowed and predicting no change gives 0.44. That supports a large change's direction, and not its size. The other quantities are unchecked. Measured with Dy alone, in other stacks: about −0.25 V from a 1 nm cap, of which an unknown share reached the interface (Van Elshocht et al., Journal of Vacuum Science and Technology B 27, 209, 2009). No measured shift was compared for Lu.", "limits": "There is no silicon channel, gate metal or fixed charge, and the layer was put at the interface by hand. The potentials have no explicit long-range electrostatics. PET-MAD's energies favour large dipoles more than r²SCAN's do, so it probably exaggerates differences between layers. The slab's free faces can set its gap. The melt's height is fixed by an assumed volume for each oxide, which the added thickness mostly repeats.", "note": "This is one small glass. Its step scatters from glass to glass by 0.6 to 1.2 V, depending on the layer, so only the mean of many is a prediction. A state's shares are as our DFT code divides it among the atoms, and another division would give other shares.", "caution": "Some of these results are doubtful; see the notes after them.", "zero_of_the_shifts": "The blank only adds HfO₂ to HfO₂, which should shift nothing, yet its vacuum step lies 0.26 ± 0.05 V from that of the stack with no layer, for an unknown cause. So the zero of these shifts is unsure by about that much, and those from the blank were mostly more negative than the measured ones.", "threshold_shift_of_all_cells_V": {"mean": -0.38, "standard_error": 0.07, "cells": 128, "mean_from_the_stack_with_no_layer": -0.116}, "r2SCAN": {"vacuum_step_hafnia_less_silica_eV": -1.03, "slab_gap_eV": 4.331, "highest_filled_state_shares": {"O": 0.95, "Si": 0.0, "Hf": 0.05, "Lu": 0.0, "Dy": 0.0}, "lowest_empty_state_shares": {"O": 0.6, "Si": 0.03, "Hf": 0.12, "Lu": 0.13, "Dy": 0.12}, "threshold_shift_V": -0.587, "largest_force_left_eV_per_angstrom": 0.098, "dopants": {"Dy": {"effective_coordination_number": 4.72, "oxygen_bond_angstrom": 2.238, "share_of_its_oxygens_on_Si": 0.24, "share_of_its_oxygens_on_Hf": 0.62}, "Lu": {"effective_coordination_number": 5.12, "oxygen_bond_angstrom": 2.214, "share_of_its_oxygens_on_Si": 0.22, "share_of_its_oxygens_on_Hf": 0.67}}, "Si_O_Si_bridges": 42, "oxygens_on_one_Si": 12, "O_O_bonds": 0}, "structure_from_the_learned_potentials": {"cell_angstrom": [10.5, 10.5, 29.0], "elements": "O O O O Si O Si O O O O O Si O O Si Si Si O Si Si O O O Si O Si O O Si O O O Si O O O O O Si Si O O Si O O O O O Si Si O O O O O O Si Si O Si O O O Si Si O O Si O O Si O O Hf Hf O O O O O O O O O Hf Hf O Hf O Hf Hf Hf Hf O O Hf O Hf O O O O O O O O Hf Hf O Hf Hf Hf O O O Hf O O O O O O Hf O Hf O O O O O O Hf Hf O O O Hf O O O O Hf Hf O O O Lu Dy O O O O Dy O Dy O Dy O O O Dy Dy Lu", "tags": "10110000110111101011100100001110110111110001000101110100000011100101001011211212112221121211122221221211121222221122222121121111121221211112221211111111111111111111", "positions_angstrom": [[0.941, 9.153, 9.97], [8.443, 6.073, 7.704], [6.152, 4.857, 12.194], [2.094, 5.669, 9.949], [9.724, 2.888, 8.185], [2.887, 0.908, 7.889], [4.263, 3.494, 6.857], [10.034, 6.24, 5.694], [0.505, 4.82, 11.847], [2.167, 9.438, 12.306], [4.219, 4.968, 6.19], [9.903, 6.468, 10.059], [3.581, 1.776, 9.154], [4.844, 5.635, 10.1], [1.126, 7.314, 11.707], [7.697, 0.242, 5.715], [2.822, 2.348, 12.157], [8.454, 5.959, 6.07], [7.116, 1.766, 10.63], [0.762, 5.982, 10.822], [5.284, 3.868, 13.124], [3.634, 6.554, 8.052], [2.22, 6.694, 5.888], [9.156, 0.382, 11.573], [1.938, 1.7, 6.803], [7.77, 4.581, 5.48], [6.352, 8.117, 5.974], [4.83, 7.526, 5.83], [7.546, 5.214, 9.955], [6.144, 0.482, 10.557], [9.208, 2.983, 11.776], [3.028, 2.708, 6.101], [8.93, 8.828, 8.901], [8.915, 5.54, 9.147], [8.655, 2.882, 6.997], [9.351, 1.875, 9.375], [3.767, 3.654, 12.453], [5.967, 10.322, 12.058], [2.758, 2.027, 10.542], [8.723, 1.738, 10.866], [7.491, 9.409, 8.358], [9.236, 10.458, 5.271], [0.541, 7.594, 7.788], [2.062, 8.503, 11.023], [6.641, 9.567, 5.242], [3.904, 3.24, 8.449], [10.012, 4.357, 8.82], [6.744, 9.773, 9.703], [6.643, 8.289, 7.557], [3.519, 6.397, 9.624], [6.284, 5.766, 10.869], [3.372, 7.893, 10.326], [7.672, 0.173, 7.349], [10.073, 5.388, 20.107], [0.144, 10.117, 7.556], [0.609, 8.67, 5.387], [5.844, 3.1, 6.686], [0.024, 8.908, 8.636], [0.727, 7.261, 6.188], [7.322, 1.73, 5.162], [0.011, 3.482, 12.58], [1.254, 2.441, 12.545], [10.192, 3.814, 14.094], [1.306, 0.767, 5.631], [0.179, 10.134, 5.926], [2.124, 6.46, 16.27], [0.671, 2.4, 7.604], [6.482, 7.264, 11.337], [3.73, 6.478, 6.454], [7.495, 7.1, 5.428], [4.845, 0.945, 9.713], [7.357, 3.101, 6.069], [7.139, 1.504, 18.493], [2.051, 8.641, 19.809], [7.354, 7.151, 23.41], [5.967, 0.357, 19.613], [2.549, 0.3, 18.773], [8.502, 1.901, 23.837], [4.747, 3.219, 17.612], [8.828, 3.653, 22.024], [10.493, 1.815, 20.196], [10.064, 8.865, 20.245], [3.252, 5.398, 23.835], [0.854, 3.648, 21.832], [0.815, 8.901, 23.79], [0.878, 10.479, 19.756], [8.888, 8.716, 18.598], [8.503, 8.899, 23.838], [0.765, 3.636, 19.702], [6.102, 3.653, 21.825], [1.127, 6.873, 19.611], [5.246, 0.783, 13.728], [4.071, 3.744, 19.402], [7.354, 3.651, 23.411], [3.258, 8.905, 23.834], [6.061, 8.903, 23.779], [4.694, 8.903, 22.304], [5.084, 9.316, 14.367], [9.945, 8.902, 22.315], [3.257, 1.902, 23.834], [5.898, 1.106, 15.67], [3.573, 3.651, 22.017], [7.704, 6.878, 18.869], [10.079, 3.763, 18.08], [4.731, 8.929, 20.129], [3.578, 7.152, 22.024], [1.045, 7.335, 15.399], [4.693, 1.903, 22.304], [7.357, 0.15, 23.411], [0.813, 1.903, 23.792], [9.945, 1.902, 22.316], [2.107, 3.65, 23.414], [3.414, 8.961, 18.298], [8.309, 9.192, 16.619], [8.826, 7.154, 22.019], [6.057, 5.402, 23.782], [2.107, 7.151, 23.415], [6.104, 7.15, 21.823], [0.856, 7.154, 21.831], [8.708, 2.348, 16.126], [3.577, 0.154, 22.017], [4.767, 1.993, 20.182], [8.707, 8.2, 13.329], [2.112, 0.151, 23.416], [10.229, 10.245, 18.125], [5.94, 7.313, 19.659], [9.33, 5.506, 16.189], [7.209, 9.243, 19.528], [2.997, 9.787, 16.418], [0.809, 5.406, 23.783], [5.177, 7.694, 17.757], [8.499, 5.404, 23.834], [4.691, 5.401, 22.306], [8.857, 5.385, 18.113], [6.061, 1.904, 23.778], [10.136, 7.129, 18.134], [2.222, 5.175, 19.772], [6.849, 2.558, 16.895], [2.374, 2.849, 18.813], [8.83, 0.151, 22.025], [0.856, 0.15, 21.835], [6.105, 0.151, 21.825], [0.057, 3.751, 16.014], [9.941, 5.405, 22.31], [2.33, 7.139, 17.787], [4.974, 5.527, 20.008], [1.704, 4.904, 16.351], [6.629, 8.256, 13.088], [9.275, 7.56, 15.312], [7.101, 4.546, 17.402], [3.416, 1.22, 13.203], [3.52, 6.827, 15.496], [6.775, 7.362, 15.184], [9.96, 0.528, 16.14], [5.256, 4.39, 14.645], [5.516, 5.877, 16.115], [4.989, 10.386, 17.947], [10.256, 9.405, 12.48], [0.271, 9.742, 14.564], [6.043, 2.447, 13.114], [1.109, 1.994, 16.213], [3.113, 1.545, 17.115], [2.497, 8.863, 14.58], [6.061, 9.291, 16.323]]}, "structure_after_r2SCAN": {"cell_angstrom": [10.5, 10.5, 29.0], "elements": "O O O O Si O Si O O O O O Si O O Si Si Si O Si Si O O O Si O Si O O Si O O O Si O O O O O Si Si O O Si O O O O O Si Si O O O O O O Si Si O Si O O O Si Si O O Si O O Si O O Hf Hf O O O O O O O O O Hf Hf O Hf O Hf Hf Hf Hf O O Hf O Hf O O O O O O O O Hf Hf O Hf Hf Hf O O O Hf O O O O O O Hf O Hf O O O O O O Hf Hf O O O Hf O O O O Hf Hf O O O Lu Dy O O O O Dy O Dy O Dy O O O Dy Dy Lu", "tags": "10110000110111101011100100001110110111110001000101110100000011100101001011211212112221121211122221221211121222221122222121121111121221211112221211111111111111111111", "positions_angstrom": [[0.92, 9.189, 9.953], [8.443, 6.073, 7.704], [6.055, 4.918, 12.212], [2.041, 5.696, 9.941], [9.724, 2.888, 8.185], [2.887, 0.908, 7.889], [4.263, 3.494, 6.857], [10.034, 6.24, 5.694], [0.405, 4.93, 11.868], [2.081, 9.515, 12.274], [4.219, 4.968, 6.19], [9.856, 6.498, 10.031], [3.525, 1.798, 9.157], [4.78, 5.606, 10.093], [1.069, 7.37, 11.687], [7.697, 0.242, 5.715], [2.656, 2.476, 12.097], [8.454, 5.959, 6.07], [7.031, 1.783, 10.542], [0.713, 6.035, 10.807], [5.148, 3.89, 13.073], [3.634, 6.554, 8.052], [2.22, 6.694, 5.888], [9.05, 0.477, 11.598], [1.938, 1.7, 6.803], [7.77, 4.581, 5.48], [6.352, 8.117, 5.974], [4.83, 7.526, 5.83], [7.507, 5.198, 9.949], [6.078, 0.488, 10.526], [9.077, 3.111, 11.601], [3.028, 2.708, 6.101], [8.927, 8.842, 8.918], [8.885, 5.525, 9.148], [8.655, 2.882, 6.997], [9.315, 1.846, 9.331], [3.613, 3.774, 12.406], [5.861, 10.325, 12.018], [2.65, 2.115, 10.493], [8.632, 1.784, 10.801], [7.491, 9.409, 8.358], [9.236, 10.458, 5.271], [0.541, 7.594, 7.788], [2.021, 8.553, 11.022], [6.641, 9.567, 5.242], [3.904, 3.24, 8.449], [10.012, 4.357, 8.82], [6.7, 9.79, 9.674], [6.643, 8.289, 7.557], [3.478, 6.408, 9.624], [6.228, 5.76, 10.841], [3.326, 7.9, 10.342], [7.672, 0.173, 7.349], [9.572, 5.605, 19.893], [0.144, 10.117, 7.556], [0.609, 8.67, 5.387], [5.844, 3.1, 6.686], [0.024, 8.908, 8.636], [0.727, 7.261, 6.188], [7.322, 1.73, 5.162], [-0.168, 3.572, 12.493], [1.086, 2.555, 12.461], [9.875, 3.858, 13.974], [1.306, 0.767, 5.631], [0.179, 10.134, 5.926], [1.733, 6.524, 16.136], [0.671, 2.4, 7.604], [6.414, 7.283, 11.234], [3.73, 6.478, 6.454], [7.495, 7.1, 5.428], [4.734, 0.926, 9.757], [7.357, 3.101, 6.069], [6.667, 1.722, 18.314], [1.536, 8.843, 19.608], [6.836, 7.359, 23.201], [5.485, 0.576, 19.408], [2.066, 0.493, 18.598], [7.984, 2.109, 23.629], [4.289, 3.394, 17.413], [8.31, 3.86, 21.816], [10.001, 2.016, 19.993], [9.552, 9.072, 20.034], [2.733, 5.605, 23.627], [0.336, 3.856, 21.623], [0.297, 9.108, 23.582], [0.378, 10.688, 19.546], [8.414, 8.912, 18.386], [7.985, 9.107, 23.629], [0.3, 3.829, 19.516], [5.584, 3.861, 21.617], [0.632, 7.074, 19.406], [4.996, 0.806, 13.615], [3.612, 3.939, 19.193], [6.836, 3.859, 23.203], [2.739, 9.112, 23.626], [5.543, 9.11, 23.57], [4.175, 9.111, 22.096], [4.711, 9.348, 14.254], [9.427, 9.109, 22.107], [2.738, 2.109, 23.625], [5.596, 1.148, 15.522], [3.055, 3.859, 21.808], [7.225, 7.066, 18.656], [9.578, 3.909, 17.938], [4.233, 9.118, 19.932], [3.06, 7.36, 21.816], [0.696, 7.373, 15.202], [4.175, 2.111, 22.096], [6.839, 0.358, 23.202], [0.294, 2.11, 23.584], [9.427, 2.11, 22.108], [1.589, 3.858, 23.206], [2.937, 9.148, 18.137], [7.896, 9.364, 16.399], [8.308, 7.362, 21.811], [5.539, 5.61, 23.573], [1.589, 7.359, 23.207], [5.586, 7.358, 21.615], [0.338, 7.362, 21.622], [8.291, 2.489, 15.95], [3.059, 0.362, 21.809], [4.276, 2.186, 19.976], [8.432, 8.275, 13.236], [1.594, 0.359, 23.208], [9.759, 10.433, 17.903], [5.469, 7.514, 19.464], [8.908, 5.608, 16.028], [6.697, 9.436, 19.252], [2.553, 9.948, 16.261], [0.291, 5.613, 23.574], [4.703, 7.872, 17.579], [7.981, 5.612, 23.626], [4.172, 5.609, 22.098], [8.399, 5.557, 17.951], [5.543, 2.112, 23.57], [9.651, 7.338, 17.872], [1.72, 5.394, 19.6], [6.433, 2.728, 16.675], [1.912, 3.049, 18.64], [8.312, 0.359, 21.817], [0.337, 0.358, 21.627], [5.586, 0.358, 21.616], [-0.384, 3.857, 15.906], [9.423, 5.612, 22.102], [1.876, 7.296, 17.613], [4.494, 5.733, 19.788], [1.286, 4.984, 16.277], [6.365, 8.275, 13.007], [8.964, 7.664, 15.243], [6.671, 4.693, 17.265], [3.196, 1.34, 13.146], [3.156, 6.826, 15.382], [6.433, 7.429, 15.091], [9.545, 0.642, 15.889], [5.147, 4.322, 14.633], [5.161, 5.974, 16.016], [4.504, 10.589, 17.763], [10.053, 9.364, 12.371], [-0.012, 9.794, 14.417], [5.832, 2.439, 12.949], [0.656, 2.103, 16.094], [2.666, 1.711, 16.948], [2.215, 8.897, 14.478], [5.667, 9.408, 16.22]]}, "notes_on_the_results": {"known_limit": "Where our DFT code holds a lanthanide's 4f shell in the core, it uses pslibrary's PAW files with an added f projector. That projector was set by agreement with VASP, so a repeat in VASP isn't wholly independent. "}, "run_times": ["melt and quench of 2 cells with the learned potential PET-MAD, 64 runs (164 atoms): 1,991 to 6,834 s each on 4 vCPUs (AMD EPYC, Intel Xeon).", "r²SCAN relaxation in our DFT code, 128 runs (164 atoms): 151 to 884 s each on 16 vCPUs (AMD EPYC, Intel Xeon).", "HSE06 single point in our DFT code, 4 runs (164 atoms): 485 to 964 s each on 16 vCPUs (AMD EPYC, Intel Xeon)."]}